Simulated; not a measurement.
{"property": "adsorption energy", "adsorbate": "OH", "adsorbate_name": "hydroxyl radical", "adsorbate_formula": "HO", "surface": "bare Co(0001)", "series": ["Adsorption of OHx on bare Co(0001), changing the number of H", "Adsorption of OH on the close-packed faces of bare metals, changing the metal", "Adsorption of OH on the metals, nitrides and oxides that meet in selective deposition, changing the surface"], "definition": "The energy of the slab with one adsorbate, less those of the relaxed clean slab and the free adsorbate, so that a negative one means binding. It has no zero-point, thermal or spin–orbit term.", "method": "Plane-wave PAW DFT, with a dipole correction and Gaussian smearing of 0.2 eV, extrapolated to none. r²SCAN+rVV10 relaxed the slabs at a cutoff of 570 eV with a shifted 2×2 mesh, and their energies are single points with a shifted 3×3 mesh. rev-vdW-DF2, vdW-DF2 and RPBE each relaxed the lowest structure and its references again, with no search of its own (so a looser form may be lower in it) and with the slab scaled to its own lattice, at 510 eV (570 for vdW-DF2). The free adsorbate is in a box, at Γ with 0.01 eV of smearing. The DFT code's cutoffs are the middle of a smooth edge, and its single points have its search for lower electronic states. Its runs with the adsorbate are spin-polarised, with a free moment.", "slab": "The slab was cut from the bulk crystal, with 4 atomic layers. The lowest 2 are held at the bulk's places. Its cell has 64 Co, and one adsorbate on one side, which is 1.19 per nm².", "search": "The learned potential PET-MAD with D3 and another learned potential proposed poses from 208 starts and 24 further moves. DFT took a few steps in 6 trials, and went on to relax 2. The search was for the whole molecule, and didn't look for its reactions, whose products may lie much lower. Starts were put in contact, so a barrier may lie between the gas and a structure here.", "known_errors": "Against 21 measured energies of atoms, CH₃, CO and NO on late transition metals, most at a higher coverage than ours, r²SCAN+rVV10 failed our check. It missed them by 0.55 eV on average (23% of their mean), always binding too strongly, and changes between like cases by 0.14 eV (38%). The other methods' errors in the energies were 20% in rev-vdW-DF2, 8% in vdW-DF2 and 8% in RPBE. For CO and NO alone r²SCAN+rVV10's error was 51%, and it put CO on another site on 4 of 5 metals where it is measured on top. Against the RPA on its own structures, on Cu, Ru, Mo and TiN, r²SCAN+rVV10 bound molecules more strongly by 0.42 eV on average (44%, in 38 cases), and atoms and radicals by 0.45 eV (12%, in 17). rev-vdW-DF2 did so by 21% and 13%. In 70 random cases, two searches that were at least as thorough as this one differed by over 0.05 eV in five (by up to 1.2 eV, or about 50%), and in a sixth only one of them found a minimum with the molecule whole. So a lower structure is missed in a few per cent or more. In 25 cases, 1.3 to 2 times the area moved the energy by 0.02 eV on average (1%), and 0.19 at most. On ten metallic faces two more held layers moved CO's and O's energies by 0.06 eV on average (2%), and by 0.13 at most.", "adsorption_energy_eV": {"r²SCAN+rVV10": -3.78, "rev-vdW-DF2": -3.64, "vdW-DF2": -3.22, "RPBE": -3.04}, "agreement": "The 4 functionals agree on the sign. They span 0.74 eV, or 20% of r²SCAN+rVV10's value.", "in_r²SCAN+rVV10": {"geometry": {"about": "A bond here is a distance within 0.4 Å of the sum of two covalent radii, or 0.3 Å with H.", "binding": "Its O is bonded to 3 Co of the surface, in a hollow with an atom of the next layer beneath it.", "bonds_to_the_surface": {"adsorbate O to surface Co": {"ang": [1.98, 1.98, 1.98], "bond_index_ICOBI": [0.24, 0.23, 0.23]}}, "height_of_its_lowest_O_over_the_outermost_Co_ang": 1.38, "its_most_changed_bonds_free_and_adsorbed_ang": {"O–H": [[0.973, 0.961]]}, "largest_move_in_the_slab_but_for_H_ang": {"Co": 0.11}, "shortest_distance_to_its_periodic_images_ang": 9.85}, "parts_of_the_energy_eV": {"straining_the_slab": 0.15, "straining_the_adsorbate": 0.01, "joining_the_two_in_those_shapes": -3.94}, "rVV10's_term_within_the_whole_eV": -0.14, "bader_charges_e": {"net_on_the_adsorbate's_atoms": -0.62, "at_its_closest_bonds_before_and_after": {"adsorbate O": [-0.56, -1.23], "surface Co": [-0.02, 0.2]}}, "dipole_of_the_free_adsorbate_debye": 1.64, "work_function_clean_and_covered_eV": [5.11, 4.56], "d_band_centre_of_the_clean_site_from_the_fermi_level_eV": {"Co": -1.68}, "moments_muB": {"free_adsorbate": 1.0, "clean_slab": 114.54, "slab_with_the_adsorbate": 114.94, "of_which_on_the_adsorbate_by_hirshfeld": 0.11, "sum_of_the_slab's_atoms'_sizes_clean_and_covered": [114.6, 114.8]}, "vibrations": {"about": "Harmonic and unscaled. The slab is fixed but for atoms bonded to the adsorbate (unless 6.5 or more times as heavy as their partner), so some modes are partly the slab's. The zero-point change is with all of it fixed. The adsorbed list has only modes with over 12% of their kinetic energy on the adsorbate. Modes against the surface are rough, and those under 100 cm⁻¹ aren't listed.", "free_per_cm": [3716], "adsorbed_per_cm": [3810, 489, 485, 480, 333, 327, 162, 162], "change_of_zero_point_energy_on_adsorption_eV": 0.13}, "other_relaxed_structures": [{"binding": "Its O is bonded to 3 Co of the surface, in a hollow with no atom of the next layer beneath it.", "closest_bonds": ["adsorbate O to surface Co, 1.97 Å", "adsorbate O to surface Co, 1.98 Å"], "energy_from_the_same_zero_eV": -3.61}], "structure": {"about": "In Å, from the slab's nearest atom, with z along the outward normal.", "cell_ang": [[9.853, 0.0, 0.0], [-4.927, 8.533, 0.0], [0.0, 0.0, 23.0]], "adsorbate": ["O -1.29 0.74 1.31", "H -1.27 0.74 2.27"], "nearest_atoms_of_the_slab": ["Co 0.00 0.00 0.00", "Co -1.29 2.23 0.00", "Co -2.58 0.00 0.00", "Co 1.21 2.19 -0.09", "Co -1.29 -2.14 -0.09", "Co -3.79 2.19 -0.10", "Co -1.29 0.75 -1.97", "Co -0.06 4.30 -0.09", "Co 2.41 0.03 -0.09", "Co 1.18 -2.10 -0.09"]}}, "as_the_other_functionals_relaxed_it": {"rev-vdW-DF2": {"lattice_longer_by_percent": 0.4, "bond_from_its_O_to_Co_ang": 1.99}, "vdW-DF2": {"lattice_longer_by_percent": 3.6, "bond_from_its_O_to_Co_ang": 2.05}, "RPBE": {"lattice_longer_by_percent": 2.0, "bond_from_its_O_to_Co_ang": 2.02}}, "orbital_levels_from_the_vacuum_eV": {"about": "An empty level within 1.2 eV of the vacuum is left out.", "r²SCAN+rVV10": {"free_adsorbate": {"highest_filled": -7.69, "lowest_empty": -5.34}}}, "runs_below": "They are those on the slab with its adsorbate, and any that ran out of memory. The references' had like inputs, and are left out with their warnings. The first steps were stopped after six on purpose, which the DFT code can call a failure.", "run_times": ["relaxations with a learned potential, and not DFT (66 atoms): 10 s on one shared H100.", "search for poses with the learned potential PET-MAD-S 1.6.0 and D3 (66 atoms): 395 s on 16 vCPUs (AMD EPYC).", "r²SCAN+rVV10 first steps from several poses in the DFT code, 2 runs (66 atoms): 588 to 1,137 s each on 8 vCPUs (AMD EPYC).", "r²SCAN+rVV10 relaxation (66 atoms): 221 s on 8 vCPUs (AMD EPYC).", "r²SCAN+rVV10 forces at displaced structures, for vibrations, in the DFT code (66 atoms): 4,689 s on 8 vCPUs (AMD EPYC).", "r²SCAN+rVV10 single point, 2 runs (66 atoms): 437 to 819 s each on 16 vCPUs (AMD EPYC).", "rev-vdW-DF2 relaxation (66 atoms): 142 s on 8 vCPUs (Intel Xeon).", "rev-vdW-DF2 single point (66 atoms): 172 s on 16 vCPUs (Intel Xeon).", "vdW-DF2 relaxation (66 atoms): 277 s on 8 vCPUs (Intel Xeon).", "vdW-DF2 single point (66 atoms): 220 s on 16 vCPUs (AMD EPYC).", "RPBE relaxation (66 atoms): 159 s on 8 vCPUs (AMD EPYC).", "RPBE single point (66 atoms): 294 s on 16 vCPUs (Intel Xeon)."]}